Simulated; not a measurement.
{"formula": "NaBa3IrO6", "space_group": "R-3c", "property": "magnetic ordering temperature, exchange couplings and magnons", "method": {"name": "r²SCAN linear response, with a classical Monte Carlo", "program": "The DFT code and UppASD 6.0.2"}, "notes": ["These values belong to the calculated collinear order, which may well not be the real one, and another order would have others.", "The spins are turned slightly, with all the electrons free to relax, and the energy is mapped on E = −Σ J e·e over pairs of unit vectors, so a positive J favours parallel spins.", "The model leaves out anisotropy, which can hold a collinear order against a small gain.", "The Curie–Weiss temperature is much rougher than an ordering temperature, and can have the wrong sign where couplings compete.", "A coupling's neighbours are the number of such pairs that an atom of its first site has, on average.", "With the same couplings, quantum spins S would have mean-field and Curie–Weiss temperatures (S + 1)/S times as large as these classical ones.", "The values leave out spin–orbit coupling.", "The remaining notes are on the crystal's structure and ground state.", "The magnetic orders were compared without spin–orbit coupling, which is strong on Ir, and can change which is lowest.", "r²SCAN can choose the wrong magnetic order, or give one to a crystal that really has none."], "caution": "Some of these results are doubtful; see the notes after them.", "structure": {"cell": {"a": 10.143, "c": 11.9}, "sites": [["Na", "6a", 0, 0, 0.25], ["Ba", "18e", 0.3562, 0, 0.25], ["Ir", "6b", 0, 0, 0], ["O", "36f", 0.0169, 0.167, 0.4008]], "relaxed_in": "r²SCAN", "starting_structure": "a measured one from the Crystallography Open Database"}, "values": {"neel_temperature_K": null, "mean_field_temperature_K": null, "curie_weiss_temperature_K": 5.5, "model_keeps_the_order": false, "magnon_bandwidth_meV": null, "mean_spins_with_what_they_induce_μB": {"Ir": 1.97}, "chief_couplings": [{"pair": "Ir–Ir", "distance_Å": 5.95, "neighbours": 2, "spins": "half opposed", "J_meV": 1.25}, {"pair": "Ir–Ir", "distance_Å": 6.18, "neighbours": 2, "spins": "opposed", "J_meV": -1.89}, {"pair": "Ir–Ir", "distance_Å": 6.18, "neighbours": 4, "spins": "25% opposed", "J_meV": 0.67}, {"pair": "Ir–Ir", "distance_Å": 7.07, "neighbours": 6, "spins": "67% opposed", "J_meV": {"from": -0.3, "to": 0.19}}]}, "ground_state": {"method": "r²SCAN", "program": "dft", "energy_above_hull_meV_per_atom": 0, "magnetic_order": "antiferromagnetic"}, "notes_on_the_results": {"notes": ["In this calculation it is an insulator, with a gap of 0.30 eV. That is judged on a k-mesh, between whose points so narrow a gap may close. The moment on O (0.22 μB) counts as induced, and not as a spin. Induced moments are by Hirshfeld's partitioning.", "All of one atom's couplings add up to: Ir +4.89 meV. In such a sum each counts as positive where it favours this order. The model fades them out between 7 and 14 Å, and each sum is of the faded ones, though the chief couplings are given whole. Pairs that the crystal's symmetry relates have different couplings in this order, which no Heisenberg model on a rigid lattice would give. One cause may be that the order strains the cell, so that the pairs' lengths differ from those listed by up to 0.05 Å. The couplings are therefore averaged, and then add up to: Ir −0.05 meV. In the model, parallel spins lie 0.74 meV per spin below this order, with the structure held.", "Cooled in UppASD, the model ends in a spiral or canted state, 1.5 meV per spin below this order. In that state the Ir–Ir pairs at 5.95 Å that are opposed in this order have a mean cosine of +0.99, and the Ir–Ir pairs at 6.18 Å that are parallel in this order have a mean cosine of −0.54. That is for the averaged couplings. With those that were calculated, a small turn lowers this order's energy markedly, so a canted state or another order may lie lower.", "In a classical Monte Carlo (UppASD) the cooled state orders at 5.1 K, against 12 K in mean field. Since that state isn't the collinear order that was calculated, neither of its temperatures is given as a value. Couplings from small turns may not hold so far from the calculated order, so they suggest only that turning some spins would lower it.", "The response is on a k-mesh of 24 points, with a smearing of 0.05 eV.", "The remaining notes are on the crystal's structure and ground state.", "In its magnetic order, a distortion strains the crystal by up to 0.8% and shifts atoms by up to 0.05 Å, which is averaged out in the structure that is given.", "The ground state's band edges weren't searched for again with spin–orbit coupling, so its gap with that may be too wide.", "Without a U, the gap in r²SCAN of a compound with moments on an open d shell can be several times too narrow.", "By the formula's charges, its Ir has four 5d electrons, and in an octahedron spin–orbit coupling usually leaves such an ion with no moment (J = 0). So the real crystal may well have no moments on Ir, and no order of them. In our tests K₂OsBr₆ and Ba₂YIrO₆ kept their moments even with the coupling, though both are really non-magnetic (Warzanowski et al., doi:10.1103/PhysRevB.108.125120, 2023; and Hammerath et al., arXiv:1707.06027, 2017)."]}, "run_times": {"this_property": ["r²SCAN single point (88 atoms, 18 k-points, spin-polarised, light settings): 61 s on 16 vCPUs (AMD EPYC).", "r²SCAN single point with exchange couplings (88 atoms, 24 k-points, spin-polarised): 20 min on 60 vCPUs (Intel Xeon).", "UppASD, classical Heisenberg Monte Carlo temperature scan with the model's ground state (8 spins and 232 couplings per cell, supercells of some thousands of spins): 55 s on 2 vCPUs (AMD EPYC).", "Together these used 21 vCPU-hours."]}}